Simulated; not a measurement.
{"formula": "LaYO3", "space_group": "Pnma", "property": "spin–orbit splittings at the band edges", "method": {"name": "r²SCAN with spin–orbit coupling", "program": "dft", "known_error": "In our tests on 11 semiconductors with no atom heavier than tellurium, r²SCAN's split-off energies were typically 5% under the measured ones (in Carrier and Wei, arXiv:cond-mat/0403409), while its gaps are usually too narrow, and its spin splittings have had only one test against measurement (Sakano et al., arXiv:1205.3005)."}, "notes": ["The bands, and so the gap, were made self-consistent with spin–orbit coupling, with no atom moved.", "The crystal has an inversion, which with time reversal keeps every level twofold, so no band's spins are split.", "Coordinates of k are in the reciprocal axes of the conventional cell.", "The remaining notes are on the crystal's structure and ground state.", "The gap in r²SCAN is typically 20 to 30% too narrow, by our tests."], "values": {"r²SCAN_gap_without_the_coupling_eV": 4.97, "r²SCAN_gap_with_the_coupling_eV": 4.97, "valence_top_at": "near k = (0.13, 0, 0.3)", "conduction_bottom_at": "Γ", "valence_spin_splitting_meV": 0, "valence_spin_splitting_coefficient_α_eV_Å": 0, "conduction_spin_splitting_meV": 0, "conduction_spin_splitting_coefficient_α_eV_Å": 0}, "structure": {"cell": {"a": 6.089, "b": 8.526, "c": 5.885}, "sites": [["La", "4c", 0.0489, 0.25, 0.4844], ["Y", "4a", 0, 0, 0], ["O", "4c", 0.4405, 0.25, 0.6296], ["O", "8d", 0.1938, 0.569, 0.692]], "relaxed_in": "r²SCAN", "starting_structure": "a calculated one from the Materials Project"}, "ground_state": {"method": "r²SCAN", "program": "dft", "energy_above_hull_meV_per_atom": 16, "magnetic_order": "none"}, "notes_on_the_results": {"notes": ["Without the coupling, neither edge is a threefold level that lies clear of the other bands, so no split-off energy is given."]}, "run_times": {"this_property": ["r²SCAN+SOC single point with band energies (20 atoms, 36 k-points, with a search for the band edges): 5.7 min on 16 vCPUs (AMD EPYC)."]}}